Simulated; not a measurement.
{"formula": "Ca4Zn2Ga", "space_group": "R-3m", "property": "relaxed structure and formation energy", "method": {"name": "r²SCAN", "program": "dft", "known_error": "On alloys and other crystals with few anions or none in our tests, it missed measured formation enthalpies by 0.05 eV per atom and volumes by 1.5% on average. Its competing phases and elements may have used any of our builds. Put on one zero, their energies agreed within 0.13 meV per atom in nine of ten, but about one magnetic run in fifty ended in another state."}, "notes": ["A learned potential took the relaxation's first steps, and DFT finished it. No distortion of lower symmetry was looked for, except any that an order of spins or orbitals brings, so the crystal may be unstable against one.", "The hull is built from a list of measured and predicted phases of these elements, in the same method. Most of those were relaxed by a learned potential and then loosely by DFT, which in a few left the potential's cell as it was.", "The states at the Fermi level are averaged over about 0.1 eV.", "A label such as Ca1 counts that element's sites, in the structure's order.", "The formation energy is relative to fcc Ca, hcp Zn and α-Ga.", "Our list of phases has no other structure of this formula, so none was compared."], "values": {"formation_energy_eV_per_atom": -0.245, "energy_above_hull_meV_per_atom": 78, "cohesive_energy_eV_per_atom": 2.26, "band_gap_eV": 0.0, "states_at_fermi_level_per_eV_per_atom": 0.66, "unenhanced_sommerfeld_coefficient_mJ_per_K2_per_mol_of_atoms": 1.54, "density_g_per_cm3": 3.08, "volume_Å3_per_atom": 27.75, "magnetic_order": "none", "dimensions_of_bonding": 3, "is_polar": false, "nearest_neighbours_Å": {"Ca–Zn": 3.14, "Ca–Ga": 3.16}, "neighbours": {"Ca1": "1 Ga at 3.16 Å, 4 Zn (3 at 3.16 and 1 at 3.22 Å) and 6 Ca (3 at 3.64 and 3 at 3.66 Å)", "Ca2": "4 Zn at 3.14 Å, 3 Ga at 3.16 Å and 6 Ca (3 at 3.64 and 3 at 3.66 Å)", "Zn": "8 Ca (4 at 3.14, 3 at 3.16 and 1 at 3.22 Å)", "Ga": "8 Ca at 3.16 Å"}, "shortest_distances_of_other_pairs_Å": {"Zn–Ga": 3.63}, "lowest_mixture_of_other_formulas": [{"formula": "Ca28Ga11", "space_group": "Imm2", "share_of_atoms": 0.506, "formation_energy_eV_per_atom": -0.362, "structure_is_from": "the Materials Project"}, {"formula": "CaZn", "space_group": "Pnma", "share_of_atoms": 0.26, "formation_energy_eV_per_atom": -0.252, "structure_is_by_analogy": true}, {"formula": "CaZn2", "space_group": "Imma", "share_of_atoms": 0.234, "formation_energy_eV_per_atom": -0.318, "structure_is_from": "the Materials Project"}], "energy_above_that_mixture_meV_per_atom": 78}, "structure": {"cell": {"a": 5.148, "c": 25.396}, "sites": [["Ca", "6c", 0, 0, 0.1245], ["Ca", "6c", 0, 0, 0.3753], ["Zn", "6c", 0, 0, 0.2514], ["Ga", "3a", 0, 0, 0]], "relaxed_in": "r²SCAN", "before_relaxation": {"source": "a calculated one from the Alexandria database", "space_group": "R-3m", "cell": {"a": 5.174, "c": 25.599}, "sites": [["Ca", "6c", 0, 0, 0.1245], ["Ca", "6c", 0, 0, 0.375], ["Zn", "6c", 0, 0, 0.252], ["Ga", "3a", 0, 0, 0]]}}, "notes_on_the_results": {"notes": ["No lower state came from starting with parallel or opposed spins."]}, "run_times": {"relaxation_and_ground_state": ["The learned potential PET-MAD, first guess at the structure, which DFT may not use (7 atoms): 8 s on 4 vCPUs (AMD EPYC).", "r²SCAN single point, 9 runs: from 7 s (7 atoms, 200 k-points, light settings) to 35 s (14 atoms, 98 k-points, spin-polarised, light settings) on 4 vCPUs (Intel Xeon), summing to 2.5 min.", "r²SCAN single point, 2 runs (14 atoms, 100 k-points, spin-polarised, light settings): 12 to 29 s each on 16 vCPUs (Intel Xeon).", "r²SCAN relaxation (7 atoms, 196 k-points, 4 steps): 20 s on 4 vCPUs (Intel Xeon).", "r²SCAN single point with band energies (7 atoms, 256 k-points, bands at 150 k-points): 10 s on 16 vCPUs (Intel Xeon).", "Together these used 26 vCPU-minutes."]}}